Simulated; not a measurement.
{"formula": "Ca2Mg12Ga7", "space_group": "P-3", "property": "plasma frequency and Fermi velocity", "method": {"name": "r²SCAN", "program": "The DFT code and BoltzTraP2 26.3.1", "known_error": "In our tests on 28 metals, its plasma frequencies missed the measured ones by 13% in the median and were mostly too high, most of all in the magnets Fe and FeSn, at 1.7 and 2.6 times the measured."}, "notes": ["BoltzTraP2 interpolated the bands from 5546 irreducible k-points. The sums over the Fermi surface are at 300 K, without spin–orbit coupling. The plasma frequency is Drude's, unscreened. All electrons are taken to have one mean free path λ, which isn't calculated. Correlations that make electrons heavier are left out."], "structure": {"cell": {"a": 11.88, "c": 3.624}, "sites": [["Ca", "2d", "1/3", "2/3", 0.2423], ["Mg", "6g", 0.0637, 0.4428, 0.7484], ["Mg", "6g", 0.0977, 0.2518, 0.2485], ["Ga", "1a", 0, 0, 0], ["Ga", "6g", 0.1348, 0.7084, 0.7445]], "relaxed_in": "r²SCAN", "starting_structure": "a calculated one from the Alexandria database"}, "values": {"plasma_frequency_eV": 4.22, "rms_fermi_velocity_1e5_m_per_s": 6.39, "resistivity_times_mean_free_path_1e-16_ohm_m2": 20.8, "lowest_plasma_frequency_eV": 2.51, "highest_plasma_frequency_eV": 6.4, "resistivity_times_mean_free_path_along_best_axis_1e-16_ohm_m2": 11.3, "resistivity_times_mean_free_path_along_worst_axis_1e-16_ohm_m2": 35.9}, "ground_state": {"method": "r²SCAN", "program": "dft", "energy_above_hull_meV_per_atom": 14, "magnetic_order": "none"}, "notes_on_the_results": {"notes": ["The plasma frequency is 2.51 eV in the ab plane and 6.40 along c, with a root mean square of 4.22. On their own k-mesh, these sums have 0.35 states per eV and atom at the Fermi level.", "The resistivity times λ is 35.9 × 10⁻¹⁶ Ω m² in the ab plane and 11.3 along c, with a harmonic mean of 20.8."]}, "run_times": {"this_property": ["r²SCAN single point with band energies, 15 runs (21 atoms, 144 k-points): from 15 s (bands at 88 k-points) to 5.0 min (bands at 1,386 k-points) on 16 vCPUs, summing to 20 min.", "BoltzTraP2, band interpolation and Boltzmann transport, 5 runs (21 atoms, 10 bands): from 4 s (40 irreducible k-points) to 21 s (1,868 irreducible k-points) on 4 vCPUs (AMD EPYC), summing to 45 s.", "BoltzTraP2, band interpolation and Boltzmann transport (21 atoms, 10 bands, 5,546 irreducible k-points): 88 s on 32 vCPUs (Intel Xeon).", "Together these used 6.1 vCPU-hours."]}}